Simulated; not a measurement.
{"formula": "C23H22BrN3O3", "space_group": "P1", "property": "effective masses", "method": {"name": "r²SCAN+rVV10 without spin–orbit coupling or phonons, as the bare bands' conductivity masses, averaged over each edge's carriers at 300 K", "program": "The DFT code and BoltzTraP2 26.3.1"}, "notes": ["A carrier's mass is the harmonic mean over directions.", "The distance to the next band is the least at one k-point, among the states within 0.1 eV of the edge.", "A density-of-states mass gives the effective density of states at 300 K, and can lie under the conductivity mass where a band isn't parabolic.", "Values are capped at 50 mₑ. A heavier mass is only rough, and the interpolation's noise can make it far too light.", "Coordinates of k are in the reciprocal axes of the conventional cell.", "The remaining notes are on the crystal's structure and ground state.", "In a crystal of molecules, the gap in r²SCAN+rVV10 was typically 35 to 45% narrower than by G₀W₀ in our tests."], "structure": {"cell": {"a": 5.558, "b": 7.831, "c": 11.921, "alpha": 80.82, "beta": 88.17, "gamma": 74.05}, "sites": [["C", "1a", 0, 0, 0], ["C", "1a", -0.0006, 0.8135, 0.9855], ["C", "1a", 0.0281, 0.2303, 0.7544], ["C", "1a", 0.0769, 0.2363, 0.6393], ["C", "1a", 0.0619, 0.9356, 0.3242], ["C", "1a", 0.0795, 0.3196, 0.1263], ["C", "1a", 0.1279, 0.9477, 0.2097], ["C", "1a", 0.1514, 0.5911, 0.8563], ["C", "1a", 0.2417, 0.4437, 0.2654], ["C", "1a", 0.2344, 0.8429, 0.4099], ["C", "1a", 0.3338, 0.5696, 0.7758], ["C", "1a", 0.3738, 0.8638, 0.1829], ["C", "1a", 0.4217, 0.288, 0.3378], ["C", "1a", 0.4479, 0.71, 0.7796], ["C", "1a", 0.4766, 0.7602, 0.3797], ["C", "1a", 0.549, 0.7692, 0.2671], ["C", "1a", 0.7016, 0.0894, 0.7343], ["C", "1a", 0.7527, 0.0928, 0.619], ["C", "1a", 0.7912, 0.1438, 0.9281], ["C", "1a", 0.8385, 0.1584, 0.8026], ["C", "1a", 0.8605, 0.2538, 0.097], ["C", "1a", 0.9388, 0.1679, 0.5712], ["C", "1a", 0.9336, 0.0434, 0.1191], ["H", "1a", 0.0184, 0.5168, 0.8868], ["H", "1a", 0.139, 0.2784, 0.8088], ["H", "1a", 0.1506, 0.5494, 0.3144], ["H", "1a", 0.1773, 0.0258, 0.9723], ["H", "1a", 0.2238, 0.2936, 0.6023], ["H", "1a", 0.1797, 0.8328, 0.4982], ["H", "1a", 0.3306, 0.2398, 0.4139], ["H", "1a", 0.3331, 0.501, 0.1925], ["H", "1a", 0.3833, 0.4675, 0.7218], ["H", "1a", 0.4348, 0.8669, 0.0955], ["H", "1a", 0.4904, 0.1765, 0.2901], ["H", "1a", 0.5805, 0.3302, 0.3637], ["H", "1a", 0.5537, 0.0338, 0.772], ["H", "1a", 0.6026, 0.7382, 0.73], ["H", "1a", 0.614, 0.1078, 0.9456], ["H", "1a", 0.6449, 0.0385, 0.5666], ["H", "1a", 0.7364, 0.7014, 0.2435], ["H", "1a", 0.7034, 0.3072, 0.1502], ["H", "1a", 0.624, 0.3952, 0.9655], ["H", "1a", 0.7605, 0.0069, 0.143], ["H", "1a", 0.8709, 0.9973, 0.3473], ["H", "1a", 0.9748, 0.1754, 0.4809], ["O", "1a", 0.0392, 0.386, 0.2242], ["O", "1a", 0.2697, 0.3068, 0.0718], ["O", "1a", 0.8636, 0.7304, 0.0358], ["N", "1a", 0.1614, 0.7386, 0.9024], ["N", "1a", 0.3439, 0.8128, 0.8552], ["N", "1a", 0.7949, 0.3049, 0.9758], ["Br", "1a", 0.7107, 0.6216, 0.4948]], "relaxed_in": "r²SCAN+rVV10", "starting_structure": "a measured one from the Crystallography Open Database"}, "values": {"electron_mass_mₑ": "over 50", "electron_masses_by_direction_mₑ": {"at 4° from the normal to the bc plane": "over 50", "at 4° from b": "over 50", "at 4° from the normal to the ab plane": "over 50"}, "electron_density_of_states_mass_mₑ": 21, "effective_density_of_conduction_states_at_300_K_per_cm3": 2.3e+21, "conduction_bottom_at": "zone-boundary point k = (0, 0.5, 0.5)", "distance_to_the_next_conduction_band_eV": 0.55, "hole_mass_mₑ": 17, "hole_masses_by_direction_mₑ": {"at 8° from a": 8.5, "at 12° from [01−1]": 23, "at 15° from [1−1−1]": "over 50"}, "hole_density_of_states_mass_mₑ": 8.4, "effective_density_of_valence_states_at_300_K_per_cm3": 6.1e+20, "valence_top_at": "zone-boundary point k = (0.5, 0, 0)", "distance_to_the_next_valence_band_eV": 0.31}, "ground_state": {"method": "r²SCAN+rVV10", "program": "dft", "energy_above_hull_meV_per_atom": 233, "magnetic_order": "none"}, "notes_on_the_results": {"notes": ["Electrons, whose edge lies at the zone-boundary point k = (0, 0.5, 0.5): 67 mₑ at 4° from the normal to the bc plane, 200 at 4° from b and 680 at 4° from the normal to the ab plane, with a harmonic mean of 140. Their density-of-states mass, with all bands and valleys, is 20.6 mₑ. At the edge's own wavevector, the next band lies 0.80 eV higher. Among the states within 0.1 eV of the edge, that vertical distance falls to about 0.55 eV.", "Holes, whose edge lies at the zone-boundary point k = (0.5, 0, 0): 8.50 mₑ at 8° from a, 22.6 at 12° from [01−1] and 76 at 15° from [1−1−1], with a harmonic mean of 17.1. Their density-of-states mass, with all bands and valleys, is 8.36 mₑ. At the edge's own wavevector, the next band lies 0.52 eV lower. Among the states within 0.1 eV of the edge, that vertical distance falls to about 0.31 eV.", "The remaining notes are on the crystal's structure and ground state.", "Its volume ends 6% smaller than in the measured structure from which it began. The calculation leaves out thermal and zero-point expansion."], "on_the_method": {"known_error": "We have no test on crystals of molecules or on bands as narrow as its electrons' and holes', whose masses depend strongly on the functional, and whose real carriers often hop as small polarons."}}, "run_times": {"this_property": ["r²SCAN+rVV10 single point with band energies, 4 runs (52 atoms, 24 k-points): from 18 s (bands at 61 k-points) to 83 s (bands at 320 k-points) on 16 vCPUs (AMD EPYC), summing to 3.3 min.", "BoltzTraP2, band interpolation and Boltzmann transport (52 atoms, 3 bands, 134 irreducible k-points): 2 s on 4 vCPUs (Intel Xeon).", "Together these used 53 vCPU-minutes."]}}